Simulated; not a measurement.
{"formula": "Sr2MgGa4Sn3", "space_group": "P-4m2", "property": "Bader charges", "method": {"name": "r²SCAN, with Bader's analysis of the density", "program": "our DFT code", "known_error": "In our tests on over 100 crystals, our DFT code's and VASP's mean charges of an element differed by 0.01 e in the median, and by about 0.3 e at most, in perchlorates, where our DFT code's match a calculation with all the electrons."}, "notes": ["Sites are numbered by element in the order of the structure's list, and are given only where an element's atoms differ by 0.05 e or more.", "A Bader charge is not an oxidation state: in a salt it's usually smaller, and in an alloy it also counts how the atoms share the space.", "Our own script averages the atoms' charges, and gives any maximum of the density on a bond between two like atoms of a non-metal or metalloid to those atoms.", "Electrons between the atoms, as in an electride, count as an atom's unless the density has a maximum there.", "The values leave out spin–orbit coupling.", "The remaining notes are on the crystal's structure and ground state.", "r²SCAN puts grey tin, the reference for Sn, about 0.1 eV per atom too far below white tin, the metal (against the real difference in Mehl et al., arXiv:2010.07168). So a metal's formation energy can be about 0.1 eV too high for each Sn atom, as our fit to measured intermetallics also finds, with a wide scatter. That changes its energy above the hull only where elemental Sn is a competing phase."], "structure": {"cell": {"a": 4.856, "c": 10.891}, "sites": [["Sr", "2g", 0, 0.5, 0.2554], ["Mg", "1a", 0, 0, 0], ["Ga", "1c", 0.5, 0.5, 0.5], ["Ga", "1d", 0, 0, 0.5], ["Ga", "2g", 0, 0.5, 0.8715], ["Sn", "1b", 0.5, 0.5, 0], ["Sn", "2g", 0, 0.5, 0.6253]], "relaxed_in": "r²SCAN", "starting_structure": "a calculated one from the Alexandria database"}, "values": {"mean_charges_e": {"Sr": 1.41, "Mg": 1.36, "Ga": -0.67, "Sn": -0.5}, "charges_of_unlike_sites_e": {"Ga1": -0.24, "Ga2": -0.26, "Ga3": -1.09}, "mean_basin_volumes_Å3": {"Sr": 21.8, "Mg": 9.3, "Ga": 27.3, "Sn": 31.6}}, "ground_state": {"method": "r²SCAN", "program": "our DFT code", "energy_above_hull_meV_per_atom": 118, "magnetic_order": "none"}, "run_times": {"this_property": ["Our DFT code, r²SCAN single point with Bader charges (10 atoms, 384 k-points): 32 s on 4 vCPUs (AMD EPYC)."]}}